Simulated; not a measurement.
{"formula": "VW2Ir3", "space_group": "Pmmm", "property": "optical response and colour of a metal", "method": {"name": "r²SCAN", "program": "dft", "known_error": "In our tests on 21 metals, its reflectance near 633 nm missed the measured one by 4 percentage points in the median, but by 19 to 28 in copper, TiN and AuAl₂, and in an earlier test by 38 in VN."}, "notes": ["The spectrum is that of independent particles, without local fields or spin–orbit coupling. The free electrons' damping isn't calculated, but taken as 0.1 eV. The transitions between bands are smeared by 0.1 eV, and their lifetimes, which would smooth peaks and dips, are left out.", "A reflectance is a flat surface's at normal incidence, and the colour is that of its mirror reflection in daylight. They and ε are means over polarisations. The film is free-standing and has that mean ε, and the sunlight is AM1.5G. The sphere is far smaller than the wavelength, and a value for a range is a mean over photon energy. The dip is the lowest clear local minimum from 390 to 750 nm, and its place is only rough.", "The lowest plasmon is taken as the first energy at which ε₁ rises through zero with an ε₂ under 2, or under 5 if that zero is sharp."], "structure": {"cell": {"a": 2.754, "b": 3.842, "c": 8.225}, "sites": [["V", "1a", 0, 0, 0], ["W", "2q", 0, 0, 0.329], ["Ir", "1h", 0.5, 0.5, 0.5], ["Ir", "2t", 0.5, 0.5, 0.1634]], "relaxed_in": "r²SCAN", "starting_structure": "a calculated one from the Alexandria database"}, "values": {"unscreened_plasma_energy_of_free_electrons_eV": 6.6, "least_unscreened_plasma_energy_over_polarisations_eV": 6.31, "polarisation_of_plasmon_and_onset": "none, as they are those of the mean ε", "lowest_plasmon_eV": null, "interband_onset_eV": null, "reflectance_percent": {"450 nm": 60, "550 nm": 58, "633 nm": 56, "650 nm": 56}, "permittivity_at_633_nm": {"ε1": 8.0, "ε2": 28}, "dip_in_reflectance": {"wavelength_nm": 610, "reflectance_percent": 55}, "interband_ε2": {"0.5 eV": 42, "0.75 eV": 17, "1 eV": 18, "1.25 eV": 24, "1.5 eV": 28, "2 eV": 27, "3 eV": 26, "5 eV": 14}, "colour_CIELAB": {"L*": 81, "a*": -2, "b*": -2, "C*": 3}, "sunlight_absorbed_by_an_opaque_piece_percent": 38, "daylight_through_a_10_nm_film_percent": 13, "width_of_hyperbolic_range_eV": 0.0, "absorption_of_a_small_sphere_in_water_um2_per_um3": {"400 to 700 nm": 8.2, "700 to 1350 nm": 4.9}, "mean_interband_ε2_from_800_to_2500_nm": 23}, "ground_state": {"method": "r²SCAN", "program": "dft", "energy_above_hull_meV_per_atom": 25, "magnetic_order": "none"}, "notes_on_the_results": {"notes": ["The free electrons' plasma energy is 6.60 eV (6.9 along a, 6.5 along b and 6.3 along c). The mean ε₁ first rises through zero at 1.23 eV, but with an ε₂ of 26 that is too damped to count as a plasmon. The mean ε has no plasmon up to 24 eV.", "Up to 8 eV, the mean ε₂ of the transitions between bands has a local peak of 34 at 2.4 eV. It is already over 1 at 0.3 eV, the lowest energy that is looked at, so no onset is given.", "At 633 nm, depending on the polarisation, it reflects 57% along a, 52% along b and 59% along c, a contrast of 7 points.", "The absorption of a small sphere of it in water has no strong, clear peak between 0.5 and 5 eV, but rises to 39 μm² per μm³ by 5 eV. The sphere's plasmon needs ε₁ near −3.5 and a small ε₂.", "From 2.49 eV to 3.42 eV, ε₁ is negative for one polarisation and positive for another, and that is the widest of several such stretches. But to count as hyperbolic it has to be larger in size than ε₂ in both, and no such range is 0.05 eV wide. Within that stretch it comes nearest at 2.69 eV, where ε is −3.2 + 32i along a, 3.1 + 30i along b and −0.03 + 29i along c."]}, "run_times": {"this_property": ["r²SCAN single point with independent-particle optics (6 atoms, 672 k-points, 336-point k-mesh for the optics, 106 bands, k·p interpolation between the k-points): 1.9 min on 4 vCPUs (AMD EPYC)."]}}